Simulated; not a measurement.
{"formula": "Ge3Sb2O9", "space_group": "P6_3/m", "property": "core-level shift in X-ray photoemission", "of": {"line": "Sb 3d", "reference": "antimony, in space group 166"}, "method": {"name": "r²SCAN without spin–orbit coupling, with a core electron taken out of one atom in a supercell of 84 atoms, and the valence electrons relaxed (ΔSCF). Our own script subtracts the reference crystal's result", "program": "VASP 6.6.1, with our DFT code and pydefect 0.10.1 for a charged supercell's images", "known_error": "In our tests on 16 lines of oxides with a gap, 11 shifts were 0.4 to 1.5 eV above the measured ones, by 1.1 on average, and the others, which were Ti's and those of the narrow-gap Bi₂O₂Se, were up to 0.8 below them."}, "notes": ["The hole leaves the supercell charged. The screening part includes a correction of +0.54 eV for its periodic images, with the electrons' permittivity of 3.4 to 3.6 that our DFT code gives in r²SCAN.", "Counted from the valence band's top, as the known error's measurements of such crystals are too, a shift tells as much of that top as of the atom's charge. Counted from the Fermi level, as most spectra are, the line would lie higher by up to that top's real distance from the conduction band. The top is r²SCAN's, whose error differs between kinds of state, so a small shift between two crystals with unlike tops may be the functional's.", "A positive shift is a higher binding energy than the reference's. The initial-state part is from the level's depth in the ground state, and the screening part is positive where the hole is screened less well than in the reference. Satellites, vibrations and surfaces are left out.", "The level's depth is from the crystal's own cell, and the screening part from two runs of the supercell with the same settings, with the hole and without. There the hole's atom is a species of its own, and the others may have softer PAW files.", "The reference was calculated at its measured structure.", "The remaining notes are on the crystal's structure and ground state.", "The gap in r²SCAN+rVV10 is typically 20 to 30% too narrow, by our tests."], "structure": {"cell": {"a": 7.061, "c": 9.54}, "sites": [["Ge", "6h", 0.0815, 0.29, 0.25], ["Sb", "4f", "1/3", "2/3", 0.5184], ["O", "6h", 0.2649, 0.1917, 0.25], ["O", "12i", 0.0976, 0.433, 0.0985]], "relaxed_in": "r²SCAN+rVV10", "starting_structure": "a measured one from the Crystallography Open Database"}, "values": {"binding_energy_from_the_valence_band_top_eV": 528.81, "binding_energy_shift_eV": 0.61, "initial_state_part_eV": -1.47, "screening_part_eV": 2.08, "counted_from": "the valence band's top", "reference_counted_from": "the Fermi level"}, "ground_state": {"method": "r²SCAN+rVV10", "program": "our DFT code", "energy_above_hull_meV_per_atom": 54, "magnetic_order": "none"}, "run_times": {"this_property": ["Our DFT code, r²SCAN DFPT permittivity and Born charges with their ground state (28 atoms, 48 k-points, further k-points of its own for the field's response): 24 s on 16 vCPUs (AMD EPYC).", "pydefect, image-charge correction: 1 s on 4 vCPUs (AMD EPYC).", "Its runs, timed or not, include those on its reference."]}}